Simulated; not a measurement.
{"formula": "V0.5Al0.5B2", "space_group": "P6/mmm", "property": "random alloy", "of": {"alloy": "V1-xAlxB2", "x": 0.5}, "method": {"name": "r²SCAN on a special quasirandom cell of 60 atoms, at 0 K and without the entropy of mixing", "program": "The DFT code, and icet 4.0 for the arrangement", "known_error": "We have no test on such alloys, and in our tests on eight alloys of two metals, the mixing energy missed the measured or fitted one by 17 meV per atom on average, and by 48 in Cu–Au."}, "notes": ["Neither end member was found to have moments, and the cell was calculated without spin.", "The distances are means over each shared site's 12 nearest atoms.", "The formation energy is relative to fcc Al, bcc V and α-rhombohedral B."], "values": {"mixing_energy_meV_per_atom": 24.8, "interaction_parameter_eV_per_shared_site": 0.298, "formation_energy_eV_per_atom": -0.385, "density_g_per_cm3": 4.18, "volume_Å3_per_atom": 8.03, "volume_above_vegards_law_percent": -0.9, "mean_nearest_neighbour_distances_Å": {"V–B": 2.33, "Al–B": 2.33}}, "structure": {"cell": {"a": 2.966, "c": 3.164}, "sites": [[{"V": 0.5, "Al": 0.5}, "1a", 0, 0, 0], ["B", "2d", "1/3", "2/3", 0.5]], "relaxed_in": "r²SCAN", "starting_structure": "one between the relaxed VB2 and AlB2, both begun in the structure of VB2, which is a measured one from the Crystallography Open Database"}, "ground_state": {"method": "r²SCAN", "program": "dft", "energy_above_hull_meV_per_atom": 34}, "notes_on_the_results": {"notes": ["Among measured and predicted phases the hull is of VB2 (P6/mmm), Al23B50 (P-1) and Al, and lies 9 meV per atom below the end members in this structure, from which the mixing energy is taken.", "The mixing energy takes the end members on the cell's own k-points, and would be 24.5 meV per atom with them on their usual meshes. In our tests on small cells of metals, the k-points left errors of up to 4 meV per atom in the mixing energy.", "The structure is the supercell's average, in VB2's symmetry, and the atoms lie up to 0.11 Å from its sites. A learned potential took the relaxation's first steps, and DFT finished it.", "Another structure of this formula, one from Alexandria in space group Immm, lies 12 meV per atom below the crystal. That structure has a formation energy of −0.396 eV per atom and 8.1 Å³ per atom, and is listed with 6 atoms in its primitive cell. On its own mesh of k-points, that structure's gap is zero in r²SCAN."]}, "run_times": {"this_property": ["r²SCAN single point, 14 runs: from 3 s (3 atoms, 8×8×8 k-mesh, spin-polarised) to 11 s (3 atoms, 4,320 k-points) on 4 vCPUs, summing to 70 s.", "r²SCAN single point (60 atoms, 6×6×6 k-mesh): 2.7 min on 16 vCPUs (AMD EPYC).", "r²SCAN relaxation, 6 runs (3 atoms): from 5 s (648 k-points, 4 steps) to 14 s (9,680 k-points, 7 steps) on 4 vCPUs, summing to 50 s.", "r²SCAN relaxation (60 atoms, 100 k-points, 5 steps): 89 s on 16 vCPUs (AMD EPYC).", "r²SCAN single point with band energies, 2 runs (3 atoms): 5 s (13×13×13 k-mesh, bands at 632 k-points) and 5 s (2,028 k-points, bands at 580 k-points) on 4 vCPUs (AMD EPYC).", "The learned potential PET-MAD, first guess at the structure, which DFT may not use (3 atoms): 10 s on 4 vCPUs (AMD EPYC).", "The learned potential PET-MAD, relaxations of the shaken end members, with the choice of their supercell (60 atoms): 52 s on 4 vCPUs (AMD EPYC).", "icet and the learned potential PET-MAD, search for a special quasirandom structure, and its relaxation to start DFT from (60 atoms): 34 s on 4 vCPUs (AMD EPYC).", "Together these used 82 vCPU-minutes.", "Its runs, timed or not, include those on its pure end members."]}}